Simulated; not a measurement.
{"material": "Er on N-terminated diamond(110)", "family": "contacts to diamond", "design": {"semiconductor": "diamond", "face": "(110)", "contact": "Er", "termination": "N"}, "name": "Er on N-terminated diamond(110)", "semiconductor": "diamond", "semiconductor_face": "(110)", "contact": "Er", "contact_structure": "hcp", "contact_space_group": "P6_3/mmc", "spin": "none, so any magnetic order is left out", "terminating_element": "N", "segregated_element": null, "method": "Periodic cells of alternating semiconductor and contact, each with two interfaces and its own orientation of the contact, which takes the strain. The learned potential PET-MAD chose each cell's endings and arrangement. Our DFT code then relaxed all but the semiconductor's middle in r²SCAN (PAW, 480 eV). A barrier joins r²SCAN's Fermi level to the bulk's HSE06 band edges through the electrostatic potential in that middle, with spin–orbit coupling in the valence edge. It and the interface energy are means of the cell's two interfaces. The interface energy is against the bulk semiconductor and the strained contact, whose strain energy is the learned potential's, at the chemical potentials given, which are in the middle of any range that is left free, and against the pure element for any added atoms. That with no reservoir has each cell at the potentials that favour it least, of those that the two crystals allow. A relaxation has settled once its forces are under 0.12 eV/Å and the next step promises under 0.03 eV, or once they are under 0.35 eV/Å and two steps have gained under 0.03 eV.", "check_against_measurements": {"summary": "This method failed its comparison with measurements on such contacts. Against published hole barriers of 38 contacts on bare or terminated diamond, it was 0.62 eV off (root mean square), and 0.31 eV too high on average. The difference between two contacts or terminations was 0.66 eV off, which ties with the 0.67 eV of predicting none. Compounds and interface energies are unchecked. That comparison came before terminated faces were made to keep their order, and a rerun of most of those cases was no better. The calculated gap is 5.30 eV, against a measured 5.47 (as quoted by Baumann and Nemanich, Journal of Applied Physics 83, 2072, 1998). So these values are this method's, and aren't known to be a real contact's.", "properties": {}}, "known_limit": "Where our DFT code holds a lanthanide's 4f shell in the core, it uses pslibrary's PAW files with an added f projector. That projector was set by agreement with VASP, so a repeat in VASP isn't wholly independent.", "notes": ["with one cell, the barrier is that of the arrangement found, and another search could give a different one", "the 4f electrons of Er are held in the core, as for a trivalent atom", "every interface is clean and at 0 K; the search lets the outer 3 to 4 Å of each crystal mix, which for a reactive metal can take up most or all of the contact, as that may be only 11 Å thick", "the search is short and can miss the lowest arrangement, and the barriers have no image lowering or band bending", "the k-mesh is shifted to leave out the zone's centre, so states at a band's very edge aren't sampled; a negative barrier means that the Fermi level lies in the band, and its size is rough", "VASP supplied the band edges' small steps from the k-mesh to the true extrema, and the spin–orbit shift", "the learned potential was given Y in place of Er", "each face has one terminating atom for each of its outer atoms, and the search favoured arrangements that keep that layer on it under the contact"], "caution": "Some of these results are doubtful; see the notes after them.", "electron_barrier_eV": 2.55, "hole_barrier_eV": 2.75, "hse06_band_gap_eV": 5.3, "interface_energy_J_per_m2": 3.2, "interface_energy_with_no_reservoir_J_per_m2": 3.2, "values_are": "means over the cells", "cells_without_a_result": 0, "barrier_standard_error_eV": 0.18, "barrier_standard_error_is": "from the difference between a cell's two interfaces", "chemical_potentials_against_the_elements_eV": {"C": 0.0, "Er": 0.0}, "cells": [{"contact_face": "(10-11)", "contact_strains_percent": [5.6, -6.7], "area_angstrom2": 44.8, "formula": "C130Er20N20", "electron_barrier_eV": 2.55, "hole_barrier_eV": 2.75, "interface_energy_J_per_m2": 3.2, "rough_electron_barriers_at_the_semiconductors_upper_and_lower_faces_from_the_field_in_its_middle_eV": [2.37, 2.74], "k_mesh": [4, 4, 1], "largest_force_eV_per_angstrom": 0.341, "relaxation_settled": true, "thickest_mixed_layer_angstrom": 0.0, "contact_atoms": 20, "contact_atoms_over_3.6_angstrom_from_the_semiconductors": 12, "structure_from_the_learned_potential": {"lattice_angstrom": [[-5.035, 3.561, 0.0], [-2.518, -7.121, 0.0], [-1.452, 2.534, 32.773]], "species": ["Er", "Er", "Er", "Er", "Er", "Er", "N", "N", "N", "N", "N", "N", "N", "N", "N", "N", "C", "C", "C", "C", "C", "C", "C", "C", "C", "C", "C", "C", "C", "C", "C", "C", "C", "C", "C", "C", "C", "C", "C", "C", "C", "C", "C", "C", "C", "C", "C", "C", "C", "C", "C", "C", "C", "C", "C", "C", "C", "C", "C", "C", "C", "C", "C", "C", "C", "C", "C", "C", "C", "C", "C", "C", "C", "C", "C", "C", "C", "C", "C", "C", "C", "C", "C", "C", "C", "C", "C", "C", "C", "C", "C", "C", "C", "C", "C", "C", "C", "C", "C", "C", "C", "C", "C", "C", "C", "C", "C", "C", "C", "C", "C", "C", "C", "C", "C", "C", "C", "C", "C", "C", "C", "C", "C", "C", "C", "C", "C", "C", "C", "C", "C", "C", "C", "C", "C", "C", "C", "C", "C", "C", "C", "C", "C", "C", "C", "C", "N", "N", "N", "N", "N", "N", "N", "N", "N", "N", "Er", "Er", "Er", "Er", "Er", "Er", "Er", "Er", "Er", "Er", "Er", "Er", "Er", "Er"], "cartesian_positions_angstrom": [[-2.643, -2.003, -14.035], [-3.932, -5.545, -13.996], [-1.826, -4.453, -11.253], [-4.04, 0.402, -11.178], [-1.145, -0.832, -11.1], [-4.701, -3.198, -11.1], [-1.2, -2.702, -9.999], [-3.011, -4.32, -9.476], [-5.93, -1.977, -9.453], [-4.828, 2.853, -9.393], [-2.705, -0.711, -9.424], [-3.934, -5.345, -9.353], [-4.891, -1.044, -9.339], [-3.673, -1.76, -9.318], [-3.826, 1.86, -9.29], [-5.116, -4.524, -9.236], [-1.269, -2.884, -8.524], [-2.59, -3.624, -8.242], [-7.497, -3.501, -8.202], [-5.036, -0.066, -8.187], [-2.575, 0.025, -8.184], [-1.281, 0.886, -8.172], [-6.223, -2.649, -8.164], [-3.828, 0.916, -8.112], [-3.732, -2.667, -8.107], [-5.03, -3.575, -8.078], [-1.259, -1.779, -7.041], [-2.524, -4.472, -6.946], [-5.05, 2.688, -6.944], [-2.516, -0.895, -6.943], [-6.273, -1.766, -6.924], [-5.03, -0.885, -6.899], [-3.777, -5.364, -6.896], [-3.804, 1.79, -6.882], [-3.771, -1.781, -6.888], [-5.026, -4.458, -6.864], [-1.261, -2.667, -5.716], [-2.512, -3.561, -5.682], [-5.036, 0.013, -5.664], [-2.511, -0.002, -5.662], [0.006, 0.002, -5.663], [-6.286, -2.668, -5.66], [-3.779, 0.891, -5.644], [-1.25, 0.876, -5.646], [-3.766, -2.67, -5.642], [-5.028, -3.56, -5.632], [-1.258, -1.775, -4.422], [-2.517, -0.892, -4.407], [-2.508, -4.448, -4.41], [-5.036, 2.673, -4.409], [-5.038, -0.881, -4.404], [-6.291, -1.777, -4.404], [-3.777, 1.782, -4.395], [-3.77, -5.337, -4.399], [-3.776, -1.778, -4.395], [-5.032, -4.449, -4.39], [-2.518, 0.0, -3.147], [-3.777, -2.67, -3.147], [-5.036, -3.561, -3.147], [-3.777, 0.89, -3.147], [0.0, 0.0, -3.147], [-1.259, -2.67, -3.147], [-2.518, -3.561, -3.147], [-1.259, 0.89, -3.147], [-5.036, 0.0, -3.147], [-6.294, -2.67, -3.147], [-3.777, -5.341, -1.888], [-2.518, -0.89, -1.888], [-3.777, -1.78, -1.888], [-5.036, -4.451, -1.888], [-6.294, -1.78, -1.888], [-5.036, 2.67, -1.888], [-1.259, -1.78, -1.888], [-2.518, -4.451, -1.888], [-3.777, 1.78, -1.888], [-5.036, -0.89, -1.888], [-2.518, -3.561, -0.629], [-1.259, 0.89, -0.629], [-2.518, 0.0, -0.629], [-3.777, -2.67, -0.629], [-5.036, 0.0, -0.629], [-6.294, -2.67, -0.629], [0.0, 0.0, -0.629], [-1.259, -2.67, -0.629], [-5.036, -3.561, -0.629], [-3.777, 0.89, -0.629], [-1.259, -1.78, 0.629], [-2.518, -4.451, 0.629], [-3.777, -5.341, 0.629], [-2.518, -0.89, 0.629], [-3.777, 1.78, 0.629], [-5.036, -0.89, 0.629], [-6.294, -1.78, 0.629], [-5.036, 2.67, 0.629], [-3.777, -1.78, 0.629], [-5.036, -4.451, 0.629], [0.0, 0.0, 1.888], [-1.259, -2.67, 1.888], [-2.518, -3.561, 1.888], [-1.259, 0.89, 1.888], [-5.036, -3.561, 1.888], [-3.777, 0.89, 1.888], [-5.036, 0.0, 1.888], [-6.294, -2.67, 1.888], [-2.518, 0.0, 1.888], [-3.777, -2.67, 1.888], [-6.294, -1.78, 3.147], [-5.036, 2.67, 3.147], [-1.259, -1.78, 3.147], [-2.518, -4.451, 3.147], [-3.777, -1.78, 3.147], [-5.036, -4.451, 3.147], [-3.777, 1.78, 3.147], [-5.036, -0.89, 3.147], [-3.777, -5.341, 3.147], [-2.518, -0.89, 3.147], [-5.044, 0.007, 4.386], [-3.774, -2.682, 4.386], [-2.516, 0.001, 4.403], [-6.295, -2.683, 4.394], [-3.778, 0.888, 4.396], [-1.263, -2.665, 4.401], [-2.52, -3.572, 4.411], [-5.033, -3.573, 4.411], [-7.556, -3.559, 4.423], [-1.262, 0.888, 4.424], [-5.043, -0.898, 5.611], [-3.762, -1.789, 5.623], [-2.523, -0.892, 5.635], [-6.285, -1.794, 5.63], [-1.261, -1.765, 5.668], [-2.517, -4.485, 5.675], [-3.796, 1.776, 5.682], [-5.037, 2.682, 5.708], [-5.041, -4.472, 5.696], [-3.786, -5.358, 5.722], [-5.064, -0.02, 6.844], [-3.75, -2.669, 6.862], [-2.57, -0.036, 6.886], [-6.248, -2.642, 6.884], [-1.313, -2.65, 6.902], [-3.851, 0.85, 6.907], [-2.467, -3.59, 6.911], [-4.963, -3.54, 6.928], [-7.464, -3.572, 7.032], [-1.345, 0.877, 7.04], [-4.984, -0.902, 8.04], [-3.837, -1.777, 8.055], [-2.634, -0.954, 8.058], [-6.185, -1.717, 8.057], [-1.599, -1.839, 8.165], [-2.18, -4.38, 8.186], [-4.113, 1.489, 8.201], [-4.702, -4.186, 8.234], [-4.482, 2.76, 8.256], [-4.35, -5.466, 8.29], [-5.444, 0.842, 9.863], [-3.408, -3.629, 9.988], [-6.516, -3.0, 10.031], [-2.29, 0.245, 10.127], [-4.721, -1.297, 12.688], [-3.47, 2.27, 12.8], [-1.665, -2.162, 13.161], [-2.921, -5.719, 13.166], [-4.047, -3.451, 15.552], [-2.781, 0.122, 15.531], [-6.007, -0.816, 15.968], [-4.764, 2.763, 16.006], [-3.356, -5.59, 18.419], [-2.092, -2.087, 18.298]]}, "structure_relaxed_in_r2scan": {"lattice_angstrom": [[-5.035, 3.561, 0.0], [-2.518, -7.121, 0.0], [-1.331, 2.509, 32.314]], "species": ["Er", "Er", "Er", "Er", "Er", "Er", "N", "N", "N", "N", "N", "N", "N", "N", "N", "N", "C", "C", "C", "C", "C", "C", "C", "C", "C", "C", "C", "C", "C", "C", "C", "C", "C", "C", "C", "C", "C", "C", "C", "C", "C", "C", "C", "C", "C", "C", "C", "C", "C", "C", "C", "C", "C", "C", "C", "C", "C", "C", "C", "C", "C", "C", "C", "C", "C", "C", "C", "C", "C", "C", "C", "C", "C", "C", "C", "C", "C", "C", "C", "C", "C", "C", "C", "C", "C", "C", "C", "C", "C", "C", "C", "C", "C", "C", "C", "C", "C", "C", "C", "C", "C", "C", "C", "C", "C", "C", "C", "C", "C", "C", "C", "C", "C", "C", "C", "C", "C", "C", "C", "C", "C", "C", "C", "C", "C", "C", "C", "C", "C", "C", "C", "C", "C", "C", "C", "C", "C", "C", "C", "C", "C", "C", "C", "C", "C", "C", "N", "N", "N", "N", "N", "N", "N", "N", "N", "N", "Er", "Er", "Er", "Er", "Er", "Er", "Er", "Er", "Er", "Er", "Er", "Er", "Er", "Er"], "cartesian_positions_angstrom": [[-2.744, -1.958, -13.893], [-4.038, -5.477, -13.882], [-1.848, -4.43, -11.246], [-4.058, 0.419, -11.207], [-1.156, -0.847, -11.052], [-4.77, -3.237, -11.179], [-1.201, -2.716, -9.991], [-3.001, -4.338, -9.472], [-5.916, -2.003, -9.477], [-4.833, 2.842, -9.392], [-2.695, -0.718, -9.424], [-3.929, -5.353, -9.347], [-4.884, -1.045, -9.363], [-3.675, -1.767, -9.326], [-3.823, 1.853, -9.29], [-5.117, -4.524, -9.261], [-1.269, -2.918, -8.561], [-2.593, -3.634, -8.247], [-7.495, -3.504, -8.209], [-5.03, -0.08, -8.198], [-2.574, 0.027, -8.187], [-1.28, 0.886, -8.172], [-6.216, -2.654, -8.176], [-3.832, 0.916, -8.119], [-3.735, -2.666, -8.12], [-5.026, -3.587, -8.088], [-1.262, -1.77, -7.015], [-2.523, -4.48, -6.95], [-5.05, 2.692, -6.943], [-2.517, -0.892, -6.945], [-6.274, -1.773, -6.928], [-5.03, -0.894, -6.907], [-3.78, -5.369, -6.894], [-3.809, 1.788, -6.881], [-3.768, -1.785, -6.891], [-5.031, -4.469, -6.871], [-1.265, -2.672, -5.71], [-2.519, -3.567, -5.69], [-5.039, 0.006, -5.669], [-2.518, -0.004, -5.666], [-0.0, -0.001, -5.663], [-6.291, -2.672, -5.664], [-3.785, 0.89, -5.646], [-1.256, 0.877, -5.648], [-3.773, -2.675, -5.647], [-5.033, -3.568, -5.64], [-1.261, -1.776, -4.422], [-2.52, -0.892, -4.408], [-2.514, -4.449, -4.413], [-5.036, 2.669, -4.408], [-5.043, -0.886, -4.407], [-6.296, -1.78, -4.407], [-3.778, 1.779, -4.396], [-3.776, -5.34, -4.402], [-3.779, -1.779, -4.401], [-5.036, -4.451, -4.392], [-2.518, 0.0, -3.147], [-3.777, -2.67, -3.147], [-5.036, -3.561, -3.147], [-3.777, 0.89, -3.147], [0.0, 0.0, -3.147], [-1.259, -2.67, -3.147], [-2.518, -3.561, -3.147], [-1.259, 0.89, -3.147], [-5.036, 0.0, -3.147], [-6.294, -2.67, -3.147], [-3.777, -5.341, -1.888], [-2.518, -0.89, -1.888], [-3.777, -1.78, -1.888], [-5.036, -4.451, -1.888], [-6.294, -1.78, -1.888], [-5.036, 2.67, -1.888], [-1.259, -1.78, -1.888], [-2.518, -4.451, -1.888], [-3.777, 1.78, -1.888], [-5.036, -0.89, -1.888], [-2.518, -3.561, -0.629], [-1.259, 0.89, -0.629], [-2.518, 0.0, -0.629], [-3.777, -2.67, -0.629], [-5.036, 0.0, -0.629], [-6.294, -2.67, -0.629], [0.0, 0.0, -0.629], [-1.259, -2.67, -0.629], [-5.036, -3.561, -0.629], [-3.777, 0.89, -0.629], [-1.259, -1.78, 0.629], [-2.518, -4.451, 0.629], [-3.777, -5.341, 0.629], [-2.518, -0.89, 0.629], [-3.777, 1.78, 0.629], [-5.036, -0.89, 0.629], [-6.294, -1.78, 0.629], [-5.036, 2.67, 0.629], [-3.777, -1.78, 0.629], [-5.036, -4.451, 0.629], [0.0, 0.0, 1.888], [-1.259, -2.67, 1.888], [-2.518, -3.561, 1.888], [-1.259, 0.89, 1.888], [-5.036, -3.561, 1.888], [-3.777, 0.89, 1.888], [-5.036, 0.0, 1.888], [-6.294, -2.67, 1.888], [-2.518, 0.0, 1.888], [-3.777, -2.67, 1.888], [-6.294, -1.78, 3.147], [-5.036, 2.67, 3.147], [-1.259, -1.78, 3.147], [-2.518, -4.451, 3.147], [-3.777, -1.78, 3.147], [-5.036, -4.451, 3.147], [-3.777, 1.78, 3.147], [-5.036, -0.89, 3.147], [-3.777, -5.341, 3.147], [-2.518, -0.89, 3.147], [-5.041, 0.01, 4.386], [-3.771, -2.677, 4.391], [-2.516, 0.012, 4.396], [-6.29, -2.679, 4.397], [-3.779, 0.898, 4.41], [-1.26, -2.662, 4.402], [-2.518, -3.569, 4.405], [-5.028, -3.568, 4.412], [-7.547, -3.556, 4.422], [-1.257, 0.887, 4.425], [-5.041, -0.891, 5.611], [-3.763, -1.779, 5.619], [-2.521, -0.883, 5.626], [-6.281, -1.787, 5.63], [-1.252, -1.754, 5.658], [-2.513, -4.475, 5.668], [-3.783, 1.792, 5.692], [-5.028, 2.691, 5.707], [-5.023, -4.46, 5.7], [-3.776, -5.355, 5.712], [-5.053, -0.007, 6.841], [-3.748, -2.663, 6.855], [-2.56, -0.032, 6.888], [-6.246, -2.635, 6.894], [-1.308, -2.637, 6.89], [-3.84, 0.868, 6.924], [-2.458, -3.58, 6.9], [-4.959, -3.543, 6.942], [-7.474, -3.554, 7.031], [-1.332, 0.885, 7.038], [-4.972, -0.89, 8.035], [-3.83, -1.777, 8.044], [-2.607, -0.952, 8.06], [-6.195, -1.704, 8.061], [-1.575, -1.856, 8.13], [-2.177, -4.333, 8.16], [-4.116, 1.515, 8.209], [-4.679, -4.196, 8.236], [-4.527, 2.816, 8.256], [-4.266, -5.505, 8.282], [-5.446, 0.877, 9.842], [-3.385, -3.59, 9.947], [-6.464, -3.061, 10.014], [-2.31, 0.34, 10.106], [-4.605, -1.266, 12.552], [-3.42, 2.322, 12.684], [-1.557, -2.108, 12.997], [-2.842, -5.625, 13.019], [-3.99, -3.353, 15.347], [-2.749, 0.205, 15.28], [-5.949, -0.763, 15.743], [-4.723, 2.816, 15.797], [-3.331, -5.52, 18.134], [-2.014, -1.996, 18.032]]}}], "notes_on_the_results": {"notes": ["the learned potential has this contact's own cell up to 4% from r²SCAN's, so its choice of cells, and the strain energy that the interface energy rests on, are less sure"]}, "run_times": ["structure search with the learned potential PET-MAD (170 atoms): 1,437 s on 16 vCPUs (AMD EPYC).", "r²SCAN relaxation in our DFT code (170 atoms): 211 s on 16 vCPUs (Intel Xeon).", "r²SCAN single point in our DFT code (170 atoms): 449 s on 16 vCPUs (Intel Xeon)."]}